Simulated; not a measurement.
{"formula": "Cs2BaThS4", "space_group": "P2/m", "property": "phonon spectrum", "method": {"name": "harmonic phonons by finite displacements in r²SCAN+rVV10", "program": "The DFT code for the forces and phonopy 4.13 for the interpolation, with our own scripts for the force constants and sums", "known_error": "In our tests of r²SCAN on insulators without moments, the highest optical frequency at Γ, without any longitudinal shift, was typically 1.3% from the measured one (91 crystals) and the entropy at 298 K 1.2% (62), with nine in ten within about 6 and 4%, but one soft polar mode was 30% too low."}, "notes": ["The force constants are from frozen waves at 8 distinct wavevectors, on a superlattice that is at least 8 Å across.", "The LO–TO splitting is from Born charges and ε∞ found by perturbation theory with r²SCAN.", "The optical frequencies at Γ are without the shift of the longitudinal modes.", "On a superlattice under 10 Å across the displacements may be off by 5% or more, since it has few of the long waves on which they rest.", "The sums over the modes are given whether or not the crystal survives to each temperature, and leave out anharmonicity and thermal expansion.", "An instability between the calculated wavevectors could be missed, as could a weak one to a uniform strain.", "The Debye temperature is that of a Debye spectrum with the same mean frequency, and can lie far from the usual one, which rests on the sound waves.", "The dispersion's lines are in the reciprocal axes of the conventional cell, and run from Γ up to the wave that doubles the primitive cell. A point with * is interpolated, which is least sure for the lowest branches, and can make a real mode imaginary. At ζ = 0 the longitudinal modes have their shift for that direction. On a superlattice under 10 Å across, a low mode with * can be off by half or more, as one was in our test of HfVGe.", "Wavevectors q are in the reciprocal axes of the conventional cell.", "The vibrations are calculated without spin–orbit coupling, which can shift them with such heavy atoms.", "The remaining notes are on the crystal's structure and ground state.", "The gap in r²SCAN+rVV10 is typically 20 to 30% too narrow, by our tests."], "structure": {"cell": {"a": 7.734, "b": 4.359, "c": 8.4, "beta": 107.38}, "sites": [["Cs", "1a", 0, 0, 0], ["Cs", "1e", 0.5, 0.5, 0], ["Ba", "1f", 0, 0.5, 0.5], ["Th", "1g", 0.5, 0, 0.5], ["S", "2m", 0.2674, 0, 0.6932], ["S", "2n", 0.296, 0.5, 0.3117]], "relaxed_in": "r²SCAN+rVV10", "starting_structure": "a calculated one from the Alexandria database"}, "values": {"has_imaginary_modes": false, "highest_frequency_cm-1": 292, "optical_frequencies_at_gamma_cm-1": [40, 42, 50, 57, 60, 75, 76, 100, 127, 152, 176, 177, 178, 178, 187, 190, 203, 212, 217, 226, 280], "highest_longitudinal_frequency_at_gamma_cm-1": 292, "frequencies_at_zone_boundary_cm-1": {"q = (1/2, 0, 1/2)": [29, 34, 38, 42, 46, 52, 70, 71, 71, 80, 83, 111, 154, 173, 176, 179, 186, 189, 200, 207, 223, 234, 258, 287], "q = (0, 0, 1/2)": [32, 35, 35, 39, 52, 59, 63, 63, 71, 73, 86, 124, 154, 177, 177, 177, 179, 186, 199, 206, 211, 228, 269, 280], "q = (1/2, 1/2, 1/2)": [35, 43, 47, 50, 52, 66, 69, 78, 80, 82, 116, 134, 167, 179, 183, 185, 188, 192, 193, 201, 203, 209, 224, 285], "q = (1/2, 1/2, 0)": [36, 48, 54, 61, 65, 66, 67, 73, 79, 81, 112, 131, 170, 178, 183, 184, 187, 196, 197, 198, 207, 217, 220, 282], "q = (1/2, 0, 0)": [37, 39, 40, 44, 54, 57, 57, 65, 75, 77, 97, 102, 154, 176, 177, 178, 185, 191, 207, 209, 210, 226, 271, 285], "q = (0, 1/2, 1/2)": [38, 49, 50, 54, 55, 70, 75, 78, 88, 96, 105, 123, 166, 178, 183, 187, 189, 193, 201, 205, 210, 212, 219, 280], "q = (0, 1/2, 0)": [38, 47, 53, 57, 60, 65, 72, 78, 84, 98, 108, 121, 165, 177, 185, 188, 191, 192, 203, 204, 210, 213, 215, 281]}, "dispersion_cm-1": {"(ζ, 0, 0)": {"ζ = 0": [0, 0, 0, 42, 42, 50, 57, 61, 75, 76, 100, 130, 152, 177, 178, 178, 185, 187, 201, 212, 213, 226, 277, 280], "ζ = 1/8*": [12, 13, 21, 42, 42, 52, 57, 61, 74, 75, 100, 127, 152, 177, 178, 178, 185, 187, 202, 211, 214, 226, 276, 282], "ζ = 1/4*": [22, 26, 37, 42, 45, 57, 57, 62, 71, 74, 98, 120, 153, 177, 177, 178, 186, 187, 202, 209, 215, 226, 274, 283], "ζ = 3/8*": [32, 35, 41, 43, 51, 57, 59, 67, 69, 75, 96, 109, 154, 177, 177, 178, 185, 190, 205, 208, 214, 226, 272, 284], "ζ = 1/2": [37, 39, 40, 44, 54, 57, 57, 65, 75, 77, 97, 102, 154, 176, 177, 178, 185, 191, 207, 209, 210, 226, 271, 285]}, "(0, ζ, 0)": {"ζ = 0": [0, 0, 0, 40, 42, 50, 57, 60, 75, 76, 100, 127, 175, 176, 178, 178, 187, 190, 203, 212, 217, 226, 267, 280], "ζ = 1/8*": [18, 23, 36, 42, 47, 52, 61, 64, 73, 82, 98, 124, 173, 177, 181, 181, 187, 189, 203, 210, 216, 221, 259, 282], "ζ = 1/4*": [30, 41, 49, 50, 56, 59, 63, 68, 84, 94, 100, 117, 170, 180, 180, 187, 189, 190, 203, 207, 211, 215, 243, 283], "ζ = 3/8*": [35, 49, 52, 55, 60, 64, 66, 72, 87, 102, 106, 116, 167, 178, 184, 186, 191, 197, 200, 203, 208, 214, 226, 282], "ζ = 1/2": [38, 47, 53, 57, 60, 65, 72, 78, 84, 98, 108, 121, 165, 177, 185, 188, 191, 192, 203, 204, 210, 213, 215, 281]}, "(0, 0, ζ)": {"ζ = 0": [0, 0, 0, 42, 42, 50, 57, 63, 75, 76, 109, 127, 152, 177, 177, 178, 178, 187, 190, 209, 212, 226, 272, 280], "ζ = 1/8*": [10, 11, 19, 42, 42, 51, 56, 63, 75, 75, 107, 126, 152, 177, 177, 178, 178, 187, 191, 209, 212, 226, 271, 280], "ζ = 1/4*": [19, 21, 37, 41, 42, 55, 55, 63, 74, 74, 101, 125, 153, 177, 178, 178, 178, 187, 193, 209, 211, 227, 270, 280], "ζ = 3/8*": [27, 30, 38, 41, 53, 53, 59, 63, 72, 73, 92, 124, 153, 177, 177, 177, 178, 186, 197, 207, 211, 227, 270, 281], "ζ = 1/2": [32, 35, 35, 39, 52, 59, 63, 63, 71, 73, 86, 124, 154, 177, 177, 177, 179, 186, 199, 206, 211, 228, 269, 280]}}, "density_of_states": {"bin_width_cm-1": 20, "percent_of_modes": [0, 6, 17, 13, 7, 5, 2, 1, 11, 17, 12, 4, 1, 1, 4]}, "mean_frequency_cm-1": 135, "mean_frequency_by_element_cm-1": {"Cs": 57, "Ba": 95, "Th": 98, "S": 194}, "debye_temperature_of_the_mean_frequency_K": 260, "widest_gap_cm-1": 18, "branch_groups": [{"branches": 12, "range_cm-1": [0, 134], "kinetic_energy_percent": {"Cs": 49, "Ba": 22, "Th": 21}}, {"branches": 12, "range_cm-1": [152, 292], "kinetic_energy_percent": {"S": 92}}], "zero_point_energy_meV_per_atom": 25.2, "vibrational_free_energy_meV_per_atom": {"50 K": 24, "100 K": 17, "200 K": -8, "298 K": -45, "600 K": -203, "1000 K": -471}, "vibrational_entropy_J_per_K_mol_atoms": {"50 K": 7.4, "100 K": 17.2, "200 K": 31.5, "298 K": 40.8, "600 K": 57.8, "1000 K": 70.5}, "isochoric_heat_capacity_J_per_K_mol_atoms": {"50 K": 10.5, "100 K": 17.9, "200 K": 22.6, "298 K": 23.8, "600 K": 24.7, "1000 K": 24.8}, "isochoric_specific_heat_at_298_K_J_per_g_K": 0.25, "mean_on_site_force_constant_N_per_m": {"Cs": 30, "Ba": 88, "Th": 173, "S": 75}, "rms_displacement_along_one_axis_at_298_K_Å": {"Cs": 0.151, "Ba": 0.105, "Th": 0.087, "S": 0.106}, "rms_displacement_along_one_axis_at_0_K_Å": {"Cs": 0.05, "Ba": 0.04, "Th": 0.031, "S": 0.055}, "rms_displacement_by_axis_at_298_K_Å": {"Cs": {"a": 0.169, "b": 0.151, "c": 0.141}, "Ba": {"a": 0.092, "b": 0.095, "c": 0.122}, "Th": {"a": 0.085, "b": 0.079, "c": 0.094}, "S": {"a": 0.105, "b": 0.104, "c": 0.108}}}, "ground_state": {"method": "r²SCAN+rVV10", "program": "dft", "energy_above_hull_meV_per_atom": 0, "magnetic_order": "none"}, "notes_on_the_results": {"notes": ["The zone's boundary is listed only where a wave doubles the cell. The softest mode there has 54% of its kinetic energy on Cs, 33% on Ba and 13% on S. Cs moves furthest."]}, "run_times": {"this_property": ["r²SCAN+rVV10 single point, 25 runs (8 atoms, 96 k-points): 23 to 64 s each on 4 vCPUs (Intel Xeon), summing to 17 min.", "r²SCAN+rVV10 single point, 53 runs (16 atoms, 48 k-points): 9 to 36 s each on 16 vCPUs, summing to 16 min.", "r²SCAN DFPT permittivity and Born charges with their ground state (8 atoms, 54 k-points, further k-points of its own for the field's response): 24 s on 16 vCPUs (Intel Xeon).", "phonopy, phonon spectrum and thermal properties from given force constants (8 atoms): 3 s on 4 vCPUs (AMD EPYC).", "phonopy, phonon density of states from given force constants (8 atoms): 2 s on 4 vCPUs (AMD EPYC).", "phonopy, phonon dispersion from given force constants (8 atoms): 2 s on 4 vCPUs (AMD EPYC).", "Together these used 5.4 vCPU-hours."]}}